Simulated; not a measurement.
{"material": "HfPd₃ on c-BN(001)", "family": "contacts to nitride semiconductors", "design": {"semiconductor": "c-BN", "face": "(001)", "contact": "HfPd3"}, "name": "HfPd₃ on c-BN(001)", "semiconductor": "c-BN", "semiconductor_face": "(001)", "contact": "HfPd3", "contact_structure": "relaxed from COD 1523506", "contact_space_group": "P6_3/mmc", "spin": "none, so any magnetic order is left out", "terminating_element": null, "segregated_element": null, "method": "Periodic cells of alternating semiconductor and contact, each with two interfaces and its own orientation of the contact, which takes the strain. The learned potential PET-MAD chose each cell's endings and arrangement. Our DFT code then relaxed all but the semiconductor's middle in r²SCAN (PAW, 480 eV). A barrier joins r²SCAN's Fermi level to the bulk's HSE06 band edges through the electrostatic potential in that middle, with spin–orbit coupling in the valence edge. It and the interface energy are means of the cell's two interfaces. The interface energy is against the bulk semiconductor and the strained contact, whose strain energy is the learned potential's, at the chemical potentials given, which are in the middle of any range that is left free, and against the pure element for any added atoms. That with no reservoir has each cell at the potentials that favour it least, of those that the two crystals allow. A relaxation has settled once its forces are under 0.12 eV/Å and the next step promises under 0.03 eV, or once they are under 0.35 eV/Å and two steps have gained under 0.03 eV.", "check_against_measurements": {"summary": "This method failed its comparison with measurements on such contacts. Against published electron barriers of 13 contacts on GaN and AlN, it was 1.16 eV off (root mean square), though studies of n-type and p-type layers differ by more than that among themselves. Within one study, the difference between two contacts was 1.00 eV off, which is worse than the 0.42 eV of predicting none. AlGaN₂, BN, most compounds and interface energies are unchecked. That comparison came before the search was made to favour stoichiometric faces, and a rerun of most of its cases was still worse than predicting none. The calculated gaps of GaN and AlN are 3.15 and 5.61 eV, against a measured 3.43 (Liu et al., MRS Proceedings) and 6.02 (Physical Review B 82, 075208, 2010). So these values are this method's, and aren't known to be a real contact's.", "properties": {}}, "notes": ["with one cell, the barrier is that of the arrangement found, and another search could give a different one", "every interface is clean and at 0 K; the search lets the outer 3 to 4 Å of each crystal mix, which for a reactive metal can take up most or all of the contact, as that may be only 11 Å thick", "the search is short and can miss the lowest arrangement, and the barriers have no image lowering or band bending", "the k-mesh is shifted to leave out the zone's centre, so states at a band's very edge aren't sampled; a negative barrier means that the Fermi level lies in the band, and its size is rough", "VASP supplied the band edges' small steps from the k-mesh to the true extrema, and the spin–orbit shift", "in choosing the cells, any more or less N than a stoichiometric face has was priced at whichever end of the semiconductor's range of chemical potentials favours it least"], "electron_barrier_eV": 3.56, "hole_barrier_eV": 2.22, "hse06_band_gap_eV": 5.78, "interface_energy_J_per_m2": 4.39, "interface_energy_with_no_reservoir_J_per_m2": 4.39, "values_are": "means over the cells", "cells_without_a_result": 0, "barrier_standard_error_eV": 0.27, "barrier_standard_error_is": "from the 0.27 eV by which such a contact's cells usually scatter", "chemical_potentials_against_the_elements_eV": {"B": -1.32, "N": -1.32, "Hf": -1.78, "Pd": -0.59}, "cells": [{"contact_face": "(10-10)", "contact_strains_percent": [6.9, -5.8], "area_angstrom2": 52.2, "formula": "B64Hf11N64Pd33", "electron_barrier_eV": 3.56, "hole_barrier_eV": 2.22, "interface_energy_J_per_m2": 4.39, "k_mesh": [6, 4, 1], "largest_force_eV_per_angstrom": 0.294, "relaxation_settled": true, "thickest_mixed_layer_angstrom": 0.0, "contact_atoms": 44, "contact_atoms_over_3.6_angstrom_from_the_semiconductors": 28, "structure_from_the_learned_potential": {"lattice_angstrom": [[2.555, 5.11, 0.0], [-7.665, 5.11, 0.0], [0.077, 2.731, 28.656]], "species": ["Pd", "Pd", "Hf", "Pd", "Pd", "Pd", "Pd", "Pd", "Pd", "Pd", "Pd", "Hf", "B", "B", "B", "B", "N", "N", "N", "N", "N", "N", "N", "N", "B", "B", "B", "B", "B", "B", "B", "B", "N", "N", "N", "N", "N", "N", "N", "N", "B", "B", "B", "B", "B", "B", "B", "B", "N", "N", "N", "N", "N", "N", "N", "N", "B", "B", "B", "B", "B", "B", "B", "B", "N", "N", "N", "N", "N", "N", "N", "N", "B", "B", "B", "B", "B", "B", "B", "B", "N", "N", "N", "N", "N", "N", "N", "N", "B", "B", "B", "B", "B", "B", "B", "B", "N", "N", "N", "N", "N", "N", "N", "N", "B", "B", "B", "B", "B", "B", "B", "B", "N", "N", "N", "N", "N", "N", "N", "N", "B", "B", "B", "B", "B", "B", "B", "B", "N", "N", "N", "N", "N", "N", "N", "N", "B", "B", "B", "B", "Hf", "Hf", "Pd", "Pd", "Pd", "Pd", "Pd", "Pd", "Pd", "Hf", "Pd", "Pd", "Pd", "Hf", "Hf", "Pd", "Pd", "Pd", "Hf", "Pd", "Pd", "Pd", "Pd", "Pd", "Pd", "Hf", "Pd", "Pd", "Pd", "Hf", "Hf", "Pd"], "cartesian_positions_angstrom": [[-2.382, 4.194, -10.983], [-1.149, 6.82, -11.028], [-5.505, 8.689, -10.424], [-6.482, 5.963, -10.405], [1.011, 5.835, -9.558], [-3.131, 7.998, -9.415], [-0.208, 3.083, -9.309], [-4.155, 5.183, -8.926], [-1.477, 5.356, -8.798], [-5.519, 7.544, -7.966], [-7.152, 5.029, -7.916], [-3.804, 2.629, -7.542], [0.174, 2.572, -7.166], [-0.2, 5.15, -7.151], [-2.604, 5.147, -7.108], [-5.131, 5.081, -7.07], [0.006, 3.869, -6.403], [0.008, 1.38, -6.348], [-0.03, 6.332, -6.324], [-5.09, 8.914, -6.321], [-2.601, 3.903, -6.285], [-2.539, 6.375, -6.291], [-5.065, 3.847, -6.27], [-5.115, 6.295, -6.259], [-1.279, 1.287, -5.474], [-3.832, 8.888, -5.46], [1.327, 3.866, -5.458], [-1.306, 3.827, -5.44], [-3.829, 6.412, -5.428], [-6.392, 6.386, -5.418], [-1.294, 6.358, -5.367], [-3.838, 3.868, -5.337], [-1.28, 2.565, -4.545], [1.283, 5.122, -4.536], [1.283, 2.569, -4.53], [-6.402, 5.103, -4.521], [-3.832, 7.657, -4.512], [-1.276, 5.09, -4.496], [-1.278, 7.659, -4.486], [-3.83, 5.126, -4.469], [-5.107, 7.669, -3.613], [0.005, -0.002, -3.618], [-2.556, 5.111, -3.588], [-2.563, 7.663, -3.603], [-5.121, 5.113, -3.602], [0.001, 2.56, -3.618], [0.01, 5.103, -3.606], [-2.55, 2.553, -3.607], [-5.11, 8.942, -2.71], [0.0, 1.278, -2.71], [-2.555, 6.387, -2.71], [-5.11, 3.832, -2.71], [-5.11, 6.387, -2.71], [0.0, 3.832, -2.71], [0.0, 6.387, -2.71], [-2.555, 3.832, -2.71], [-3.832, 6.387, -1.807], [-3.832, 8.942, -1.807], [-1.278, 3.832, -1.807], [-1.278, 6.387, -1.807], [-3.832, 3.832, -1.807], [-6.387, 6.387, -1.807], [1.278, 3.832, -1.807], [-1.278, 1.278, -1.807], [-3.832, 7.665, -0.903], [-6.387, 5.11, -0.903], [-1.278, 5.11, -0.903], [-1.278, 7.665, -0.903], [-3.832, 5.11, -0.903], [-6.387, 7.665, -0.903], [1.278, 5.11, -0.903], [-1.278, 2.555, -0.903], [-2.555, 5.11, 0.0], [-2.555, 7.665, 0.0], [0.0, 2.555, 0.0], [0.0, 5.11, 0.0], [-2.555, 2.555, 0.0], [-5.11, 5.11, 0.0], [-5.11, 7.665, 0.0], [0.0, 0.0, 0.0], [-2.555, 6.387, 0.903], [-5.11, 3.832, 0.903], [0.0, 3.832, 0.903], [0.0, 6.387, 0.903], [-2.555, 3.832, 0.903], [-5.11, 6.387, 0.903], [-5.11, 8.942, 0.903], [0.0, 1.278, 0.903], [-1.278, 3.832, 1.807], [-1.278, 6.387, 1.807], [-6.387, 6.387, 1.807], [1.278, 3.832, 1.807], [-1.278, 1.278, 1.807], [-3.832, 3.832, 1.807], [-3.832, 6.387, 1.807], [-3.832, 8.942, 1.807], [-1.278, 5.11, 2.71], [-1.278, 7.665, 2.71], [-6.387, 7.665, 2.71], [1.278, 5.11, 2.71], [-1.278, 2.555, 2.71], [-3.832, 5.11, 2.71], [-3.832, 7.665, 2.71], [-6.387, 5.11, 2.71], [0.006, 2.551, 3.608], [-0.006, 5.105, 3.614], [-5.106, 5.109, 3.61], [-5.11, 7.667, 3.618], [-0.002, -0.004, 3.605], [-2.557, 2.559, 3.59], [-2.548, 5.122, 3.605], [-2.556, 7.676, 3.612], [-2.53, 3.83, 4.483], [-0.018, 6.402, 4.49], [0.006, 1.274, 4.5], [-5.094, 6.384, 4.516], [-5.113, 3.832, 4.517], [0.008, 3.81, 4.521], [-2.546, 6.418, 4.523], [-5.119, 8.944, 4.518], [-3.787, 3.832, 5.364], [-1.314, 1.276, 5.368], [-6.354, 6.349, 5.412], [-1.245, 3.785, 5.412], [-1.287, 6.442, 5.429], [-3.884, 8.973, 5.44], [-3.811, 6.418, 5.438], [1.275, 3.813, 5.445], [-3.705, 5.11, 6.257], [1.199, 5.123, 6.285], [-6.397, 5.121, 6.314], [-1.322, 2.51, 6.31], [-1.249, 5.101, 6.331], [-3.777, 2.624, 6.33], [-6.359, 7.616, 6.352], [-3.9, 7.711, 6.403], [-2.508, 5.034, 7.117], [-5.152, 7.547, 7.162], [0.013, 5.158, 7.148], [-2.545, 2.561, 7.173], [-0.066, 1.202, 7.612], [-5.034, 4.115, 7.59], [-2.848, 6.687, 8.403], [0.695, 3.759, 8.633], [-2.121, 3.968, 8.938], [-0.119, 6.369, 8.939], [-5.591, 6.455, 9.228], [-4.403, 8.888, 9.454], [-4.423, 3.296, 10.359], [-3.388, 5.865, 10.653], [-0.109, 2.395, 10.793], [1.346, 4.901, 10.978], [-1.266, 4.787, 11.736], [-2.471, 2.19, 11.86], [-6.388, 4.418, 12.006], [-5.36, 7.014, 12.112], [-3.824, 4.549, 12.868], [-2.602, 7.146, 12.834], [0.713, 3.775, 13.339], [-0.389, 1.12, 13.329], [-0.48, 6.057, 14.251], [-1.774, 3.45, 14.29], [-5.74, 5.54, 14.587], [-4.584, 8.164, 14.522], [-3.044, 5.78, 15.185], [-4.473, 3.278, 15.34], [0.372, 2.382, 15.796], [1.582, 4.985, 15.775], [-2.3, 2.149, 16.687], [-0.923, 4.674, 16.751], [-4.867, 6.77, 16.939], [-6.38, 4.2, 17.063]]}, "structure_relaxed_in_r2scan": {"lattice_angstrom": [[2.555, 5.11, 0.0], [-7.665, 5.11, 0.0], [0.022, 2.812, 28.683]], "species": ["Pd", "Pd", "Hf", "Pd", "Pd", "Pd", "Pd", "Pd", "Pd", "Pd", "Pd", "Hf", "B", "B", "B", "B", "N", "N", "N", "N", "N", "N", "N", "N", "B", "B", "B", "B", "B", "B", "B", "B", "N", "N", "N", "N", "N", "N", "N", "N", "B", "B", "B", "B", "B", "B", "B", "B", "N", "N", "N", "N", "N", "N", "N", "N", "B", "B", "B", "B", "B", "B", "B", "B", "N", "N", "N", "N", "N", "N", "N", "N", "B", "B", "B", "B", "B", "B", "B", "B", "N", "N", "N", "N", "N", "N", "N", "N", "B", "B", "B", "B", "B", "B", "B", "B", "N", "N", "N", "N", "N", "N", "N", "N", "B", "B", "B", "B", "B", "B", "B", "B", "N", "N", "N", "N", "N", "N", "N", "N", "B", "B", "B", "B", "B", "B", "B", "B", "N", "N", "N", "N", "N", "N", "N", "N", "B", "B", "B", "B", "Hf", "Hf", "Pd", "Pd", "Pd", "Pd", "Pd", "Pd", "Pd", "Hf", "Pd", "Pd", "Pd", "Hf", "Hf", "Pd", "Pd", "Pd", "Hf", "Pd", "Pd", "Pd", "Pd", "Pd", "Pd", "Hf", "Pd", "Pd", "Pd", "Hf", "Hf", "Pd"], "cartesian_positions_angstrom": [[-2.34, 4.18, -11.024], [-1.129, 6.776, -11.07], [-5.532, 8.541, -10.484], [-6.483, 5.834, -10.39], [1.014, 5.713, -9.672], [-3.087, 8.095, -9.488], [-0.217, 2.992, -9.329], [-4.117, 5.271, -8.925], [-1.449, 5.315, -8.817], [-5.449, 7.587, -7.925], [-7.272, 5.093, -7.873], [-3.832, 2.595, -7.547], [0.151, 2.565, -7.194], [-0.21, 5.149, -7.151], [-2.575, 5.141, -7.119], [-5.125, 5.084, -7.091], [0.0, 3.852, -6.393], [0.009, 1.386, -6.335], [-0.031, 6.328, -6.317], [-5.094, 8.918, -6.335], [-2.595, 3.883, -6.298], [-2.545, 6.362, -6.28], [-5.08, 3.843, -6.288], [-5.113, 6.291, -6.266], [-1.295, 1.286, -5.47], [-3.829, 8.898, -5.458], [1.312, 3.867, -5.457], [-1.319, 3.814, -5.432], [-3.823, 6.411, -5.425], [-6.385, 6.388, -5.411], [-1.298, 6.345, -5.365], [-3.835, 3.876, -5.355], [-1.286, 2.553, -4.537], [1.285, 5.123, -4.535], [1.278, 2.573, -4.53], [-6.408, 5.104, -4.522], [-3.829, 7.661, -4.511], [-1.276, 5.082, -4.489], [-1.277, 7.662, -4.505], [-3.836, 5.126, -4.472], [-5.111, 7.67, -3.618], [0.001, -0.002, -3.619], [-2.56, 5.108, -3.593], [-2.554, 7.665, -3.607], [-5.124, 5.114, -3.608], [-0.0, 2.559, -3.622], [0.007, 5.103, -3.614], [-2.561, 2.552, -3.611], [-5.11, 8.942, -2.71], [0.0, 1.278, -2.71], [-2.555, 6.387, -2.71], [-5.11, 3.832, -2.71], [-5.11, 6.387, -2.71], [0.0, 3.832, -2.71], [0.0, 6.387, -2.71], [-2.555, 3.832, -2.71], [-3.832, 6.387, -1.807], [-3.832, 8.942, -1.807], [-1.278, 3.832, -1.807], [-1.278, 6.387, -1.807], [-3.832, 3.832, -1.807], [-6.387, 6.387, -1.807], [1.278, 3.832, -1.807], [-1.278, 1.278, -1.807], [-3.832, 7.665, -0.903], [-6.387, 5.11, -0.903], [-1.278, 5.11, -0.903], [-1.278, 7.665, -0.903], [-3.832, 5.11, -0.903], [-6.387, 7.665, -0.903], [1.278, 5.11, -0.903], [-1.278, 2.555, -0.903], [-2.555, 5.11, 0.0], [-2.555, 7.665, 0.0], [0.0, 2.555, 0.0], [0.0, 5.11, 0.0], [-2.555, 2.555, 0.0], [-5.11, 5.11, 0.0], [-5.11, 7.665, 0.0], [0.0, 0.0, 0.0], [-2.555, 6.387, 0.903], [-5.11, 3.832, 0.903], [0.0, 3.832, 0.903], [0.0, 6.387, 0.903], [-2.555, 3.832, 0.903], [-5.11, 6.387, 0.903], [-5.11, 8.942, 0.903], [0.0, 1.278, 0.903], [-1.278, 3.832, 1.807], [-1.278, 6.387, 1.807], [-6.387, 6.387, 1.807], [1.278, 3.832, 1.807], [-1.278, 1.278, 1.807], [-3.832, 3.832, 1.807], [-3.832, 6.387, 1.807], [-3.832, 8.942, 1.807], [-1.278, 5.11, 2.71], [-1.278, 7.665, 2.71], [-6.387, 7.665, 2.71], [1.278, 5.11, 2.71], [-1.278, 2.555, 2.71], [-3.832, 5.11, 2.71], [-3.832, 7.665, 2.71], [-6.387, 5.11, 2.71], [0.003, 2.55, 3.612], [-0.007, 5.104, 3.612], [-5.107, 5.109, 3.619], [-5.111, 7.666, 3.616], [-0.006, 0.0, 3.614], [-2.553, 2.553, 3.594], [-2.547, 5.119, 3.612], [-2.557, 7.672, 3.618], [-2.524, 3.829, 4.484], [-0.025, 6.389, 4.492], [-0.004, 1.278, 4.509], [-5.094, 6.389, 4.519], [-5.116, 3.831, 4.519], [0.0, 3.813, 4.525], [-2.554, 6.414, 4.535], [-5.136, 8.942, 4.517], [-3.783, 3.826, 5.363], [-1.322, 1.281, 5.371], [-6.36, 6.354, 5.416], [-1.25, 3.789, 5.426], [-1.29, 6.441, 5.433], [-3.902, 8.964, 5.44], [-3.819, 6.406, 5.45], [1.264, 3.818, 5.453], [-3.707, 5.101, 6.256], [1.193, 5.125, 6.291], [-6.404, 5.118, 6.311], [-1.321, 2.516, 6.319], [-1.255, 5.107, 6.333], [-3.78, 2.61, 6.338], [-6.36, 7.628, 6.356], [-3.908, 7.711, 6.399], [-2.519, 5.033, 7.132], [-5.161, 7.523, 7.19], [0.007, 5.162, 7.161], [-2.548, 2.564, 7.191], [-0.069, 1.203, 7.604], [-5.049, 4.119, 7.561], [-2.879, 6.679, 8.404], [0.754, 3.81, 8.634], [-2.082, 3.949, 8.946], [-0.18, 6.348, 8.966], [-5.578, 6.542, 9.165], [-4.351, 8.961, 9.5], [-4.399, 3.245, 10.369], [-3.471, 5.769, 10.614], [-0.042, 2.437, 10.838], [1.335, 4.947, 11.001], [-1.283, 4.837, 11.712], [-2.434, 2.206, 11.849], [-6.38, 4.389, 12.023], [-5.329, 6.971, 12.146], [-3.815, 4.535, 12.879], [-2.604, 7.112, 12.814], [0.692, 3.709, 13.286], [-0.426, 1.082, 13.373], [-0.496, 6.023, 14.241], [-1.77, 3.432, 14.295], [-5.726, 5.578, 14.588], [-4.557, 8.204, 14.51], [-3.047, 5.792, 15.169], [-4.46, 3.273, 15.295], [0.315, 2.32, 15.811], [1.546, 4.934, 15.78], [-2.342, 2.127, 16.666], [-0.961, 4.674, 16.736], [-4.848, 6.859, 16.906], [-6.375, 4.279, 17.052]]}}], "run_times": ["structure search with the learned potential PET-MAD (172 atoms): 979 s on 16 vCPUs (AMD EPYC).", "r²SCAN relaxation in our DFT code (172 atoms): 691 s on 16 vCPUs (Intel Xeon).", "r²SCAN single point in our DFT code (172 atoms): 727 s on 16 vCPUs (Intel Xeon)."]}